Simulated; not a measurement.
{"formula": "La2Y3Mg", "space_group": "P-1", "property": "Bader charges", "method": {"name": "r²SCAN, with Bader's analysis of the density", "program": "our DFT code", "known_error": "In our tests on over 100 crystals, our DFT code's and VASP's mean charges of an element differed by 0.01 e in the median, and by about 0.3 e at most, in perchlorates, where our DFT code's match a calculation with all the electrons."}, "notes": ["Sites are numbered by element in the order of the structure's list, and are given only where an element's atoms differ by 0.05 e or more.", "A Bader charge is not an oxidation state: in a salt it's usually smaller, and in an alloy it also counts how the atoms share the space.", "Our own script averages the atoms' charges, and gives any maximum of the density on a bond between two like atoms of a non-metal or metalloid to those atoms.", "Electrons between the atoms, as in an electride, count as an atom's unless the density has a maximum there."], "structure": {"cell": {"a": 6.81, "b": 6.868, "c": 8.777, "alpha": 82.82, "beta": 79.78, "gamma": 79.88}, "sites": [["La", "2i", 0.1273, 0.0079, 0.1606], ["La", "2i", 0.2813, 0.6463, 0.4536], ["Y", "2i", 0.0351, 0.5123, 0.1846], ["Y", "2i", 0.2507, 0.1382, 0.5316], ["Y", "2i", 0.4254, 0.7029, 0.8395], ["Mg", "2i", 0.3882, 0.2117, 0.8557]], "relaxed_in": "r²SCAN", "starting_structure": "a calculated one from the Alexandria database"}, "values": {"mean_charges_e": {"La": -0.15, "Y": 0.43, "Mg": -0.99}, "charges_of_unlike_sites_e": {"La1": 0.11, "La2": -0.42, "Y1": 0.03, "Y2": 0.41, "Y3": 0.86}, "mean_basin_volumes_Å3": {"La": 37.8, "Y": 30.0, "Mg": 32.4}}, "ground_state": {"method": "r²SCAN", "program": "our DFT code", "energy_above_hull_meV_per_atom": 58, "magnetic_order": "none"}, "run_times": {"this_property": ["Our DFT code, r²SCAN single point with Bader charges (12 atoms, 240 k-points): 35 s on 16 vCPUs (AMD EPYC)."]}}